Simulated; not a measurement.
{"formula": "Ba2MnNbO6", "space_group": "C2/c", "property": "relaxed structure and formation energy", "method": {"name": "r²SCAN+U (U = 1.7 eV on Mn)", "program": "dft", "known_error": "On oxides and halides with a U in our tests, it missed measured formation enthalpies by 0.03 eV per atom and volumes by 1% on average. Its competing phases and elements may have used any of our builds. Put on one zero, their energies agreed within 0.13 meV per atom in nine of ten, but about one magnetic run in fifty ended in another state."}, "notes": ["A learned potential took the relaxation's first steps, and DFT finished it. No distortion of lower symmetry was looked for, except any that an order of spins or orbitals brings, so the crystal may be unstable against one.", "The hull is built from a list of measured and predicted phases of these elements, in the same method. Most of those were relaxed by a learned potential and then loosely by DFT, which in a few left the potential's cell as it was.", "The energies of the metals with a U, and of O₂, F₂ and Cl₂, each have a shift that is fitted to measured formation enthalpies.", "A label such as O1 counts that element's sites, in the structure's order.", "The formation energy is relative to bcc Ba, Mn's fitted energy, bcc Nb and O₂'s fitted energy.", "The relaxed crystal is itself among the listed phases, one from the Materials Project.", "Its gap is called direct or indirect in the zone of the magnetic cell, which is twice as large as the crystal's primitive cell and folds its bands.", "In our tests on oxides, the gap in r²SCAN with a U missed measured ones by 0.5 eV on average, and was about as often too wide as too narrow.", "r²SCAN+U can choose the wrong magnetic order, or give one to a crystal that really has none."], "caution": "Some of these results are doubtful; see the notes after them.", "values": {"formation_energy_eV_per_atom": -3.005, "energy_above_hull_meV_per_atom": 2, "band_gap_eV": 1.22, "gap_is_direct": true, "least_direct_gap_eV": 1.22, "density_g_per_cm3": 6.4, "volume_Å3_per_atom": 13.44, "magnetic_order": "antiferromagnetic", "kind_of_order_is_decided_in_this_method": true, "net_moment_μB_per_formula_unit": 0.0, "dimensions_of_bonding": 3, "is_polar": false, "nearest_neighbours_Å": {"Nb–O": 1.91, "Mn–O": 1.97, "Ba–O": 2.77}, "neighbours": {"Ba": "12 O at 2.77 to 2.98 Å [BaO₁₂ cuboctahedron]", "Mn": "6 O (4 at 1.97 and 2 at 2.25 Å) [MnO₆ octahedron, uneven bonds]", "Nb": "6 O (2 at 1.91, 2 at 2.01 and 2 at 2.09 Å) [NbO₆ octahedron]", "O1": "1 Nb at 1.91 Å, 1 Mn at 2.25 Å (Nb–O–Mn 176°) and 4 Ba at 2.77 to 2.92 Å", "O2": "1 Mn at 1.97 Å, 1 Nb at 2.01 Å (Mn–O–Nb 176°) and 4 Ba at 2.86 to 2.97 Å", "O3": "1 Mn at 1.97 Å, 1 Nb at 2.09 Å (Mn–O–Nb 176°) and 4 Ba at 2.80 to 2.98 Å"}, "shortest_distances_of_other_pairs_Å": {"Ba–Mn": 3.49, "Ba–Nb": 3.5, "Ba–Ba": 3.97, "Mn–Nb": 3.98}, "lowest_mixture_of_other_formulas": [{"formula": "Ba3MnNb2O9", "space_group": "P-3m1", "share_of_atoms": 0.75, "formation_energy_eV_per_atom": -3.163}, {"formula": "BaMnO3", "space_group": "P6_3mc", "share_of_atoms": 0.25, "formation_energy_eV_per_atom": -2.539, "structure_is_from": "the Materials Project"}], "energy_above_that_mixture_meV_per_atom": 2}, "structure": {"cell": {"a": 9.834, "b": 5.824, "c": 9.861, "beta": 107.78}, "sites": [["Ba", "8f", 0.1249, 0.2418, 0.6254], ["Mn", "4c", 0.25, 0.25, 0], ["Nb", "4e", 0, 0.2624, 0.25], ["O", "8f", 0.1185, 0.0354, 0.3701], ["O", "8f", 0.1264, 0.2673, 0.1236], ["O", "8f", 0.1266, 0.4787, 0.873]], "relaxed_in": "r²SCAN+U (U = 1.7 eV on Mn)", "before_relaxation": {"source": "a calculated one from the Materials Project", "space_group": "C2/c", "cell": {"a": 9.979, "b": 5.904, "c": 10, "beta": 107.83}, "sites": [["Ba", "8f", 0.1251, 0.2436, 0.6253], ["Mn", "4c", 0.25, 0.25, 0], ["Nb", "4e", 0, 0.2609, 0.25], ["O", "8f", 0.1182, 0.0338, 0.371], ["O", "8f", 0.1269, 0.267, 0.1241], ["O", "8f", 0.1268, 0.4788, 0.8727]]}}, "notes_on_the_results": {"notes": ["Through its 12 O, Ba shares faces with 6 Ba, 4 Mn and 4 Nb, and corners with 12 Ba. Through its 6 O, Mn shares faces with 8 Ba, and corners with 6 Nb. Through its 6 O, Nb shares faces with 8 Ba, and corners with 6 Mn.", "Another structure of this formula, one from the Materials Project in space group Pnma, lies 1 meV per atom below the crystal, which counts as a tie, and has nearly the same volume.", "Occupations of the d shells' natural orbitals, out of 1 for each spin, with U = 1.7 eV on Mn: Mn, majority 0.99 × 3, 0.98, 0.46 and minority 0.24, 0.13, 0.09, 0.07 × 2.", "The electrons with a U may settle in several states, and this is the lowest that a search found in this cell."]}, "run_times": {"relaxation_and_ground_state": ["r²SCAN+U single point, 3 runs (20 atoms, 32 k-points, spin-polarised): from 38 s to 50 s on 4 vCPUs, summing to 2.1 min.", "r²SCAN+U single point, 12 runs (spin-polarised): from 11 s (40 atoms, 12 k-points, light settings) to 39 s (40 atoms, 96 k-points) on 16 vCPUs (AMD EPYC), summing to 4.0 min.", "r²SCAN+U search for the lowest filling of the orbitals, 2 runs (spin-polarised, light settings): 32 s (20 atoms, 15 k-points) and 48 s (40 atoms, 9 k-points) on 4 vCPUs (AMD EPYC).", "r²SCAN+U relaxation (20 atoms, 32 k-points, spin-polarised, 6 steps): 24 s on 16 vCPUs (AMD EPYC).", "r²SCAN+U single point with band energies, 3 runs (40 atoms, 96 k-points, spin-polarised): from 56 s (bands at 15 k-points) to 93 s (bands at 40 k-points) on 16 vCPUs (AMD EPYC), summing to 3.9 min.", "Together these used 2.4 vCPU-hours."]}}